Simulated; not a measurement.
{"formula": "Y3RuSi2", "space_group": "Pnma", "property": "orbital make-up of the electronic states", "method": {"name": "r²SCAN, with Löwdin's projections of the states", "program": "our DFT code", "known_error": "In our tests on 61 crystals, our DFT code and VASP agreed within 0.05 eV on a centre and 1 point on a share nine times in ten, but another choice of orbitals often changes a share by 10 to 60% of itself, and typically moves a centre by 0.1 eV, or by 0.3 for an early metal's d and 0.7 for a metal's p."}, "notes": ["Our DFT code projects the states on free atoms' orbitals, made orthogonal by Löwdin's method, and our own script averages over energy, so counts and shares are approximate.", "A shell's centre is the mean energy of the middle 80% of its filled states, over all its element's atoms, and its marks are the means around their 10% and 90% points. Its count includes its share of the bonds, so a formally empty shell has one too.", "Energies are from the Fermi level, and states are counted down to −12 eV, or −17 for Y 4d and Si 3p. A shell may have gaps between its marks, so its centre is a mean and needn't be a level. Weight in a distant band can pull a mark far out, and the centre too.", "Densities of states are of both spins, and are converged to about 5%, except beside narrow peaks and in dips. Those at the Fermi level are averaged over about 0.1 eV, so beside a steep edge they take in its tail.", "The rest of the states lies in shells that aren't named, such as most elements' outer s, or in no orbital, as between the atoms. Most metals' empty p shells aren't projected on, so their neighbours' counts and shares take in part of that weight.", "The d shell of Y is wide enough to take in part of the neighbours' states, so its weight in the filled states and at the Fermi level can be too high."], "structure": {"cell": {"a": 11.504, "b": 4.175, "c": 11.267}, "sites": [["Y", "4c", 0.0603, 0.25, 0.1206], ["Y", "4c", 0.2144, 0.25, 0.7989], ["Y", "4c", 0.3792, 0.25, 0.0554], ["Ru", "4c", 0.1275, 0.25, 0.3575], ["Si", "4c", 0.3028, 0.25, 0.4896], ["Si", "4c", 0.4782, 0.25, 0.814]], "relaxed_in": "r²SCAN", "starting_structure": "a calculated one from the Alexandria database"}, "values": {"filled_shells": {"Y 4d": {"electrons_per_atom": 2.0, "centre_eV": -1.97, "lower_mark_eV": -5.8, "upper_mark_eV": -0.3}, "Ru 4d": {"electrons_per_atom": 7.5, "centre_eV": -2.24, "lower_mark_eV": -3.8, "upper_mark_eV": -0.7}, "Si 3p": {"electrons_per_atom": 3.1, "centre_eV": -2.33, "lower_mark_eV": -3.9, "upper_mark_eV": -0.5}}, "states_at_the_fermi_level_per_eV_per_atom": 0.51, "mean_states_per_eV_per_atom_in_ranges_from_the_fermi_level": {"−1.5 to 0 eV": 0.79, "−0.3 to 0 eV": 0.72, "0 to 0.3 eV": 0.7, "0 to 1.5 eV": 0.62}, "shares_at_the_fermi_level_percent": {"Y 4d": 52, "Si 3p": 21, "Ru 4d": 18, "the rest": 10}, "states_at_the_fermi_level_per_eV_per_atom_of_its_element": {"Y 4d": 0.53, "Ru 4d": 0.56, "Si 3p": 0.32}}, "ground_state": {"method": "r²SCAN", "program": "our DFT code", "energy_above_hull_meV_per_atom": 52, "magnetic_order": "none"}, "notes_on_the_results": {"notes": ["Within 1.5 eV of the Fermi level the density of states, per eV and atom and averaged over about 0.1 eV, is highest (0.92) at −0.80 eV. Within 1.5 eV of the Fermi level it is lowest (0.50) at +0.55 eV."]}, "run_times": {"this_property": ["Our DFT code, r²SCAN single point with density of states (24 atoms, 108 k-points, 576-point k-mesh for the density of states): 61 s on 16 vCPUs (AMD EPYC)."]}}